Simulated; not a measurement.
{"molecule": "Pt(cod)", "what": "How (1,5-cyclooctadiene)platinum ionises, takes up an electron and breaks into ions, in the gas", "formula": "C8H12Pt", "ligands": {"cod": "1,5-cyclooctadiene"}, "about": "Each species is calculated as one molecule in vacuum, in its lowest form found. Molecules are chosen to fill series, and some have never been made.", "series": ["The ions of M(cod), in the gas", "The ions of PtL (L neutral), in the gas", "The ions of PtMeₙ(cod), in the gas", "Ions by the loss of cod from M(cod), in the gas", "Ions by the loss of L from PtL (L neutral), in the gas", "Ions by the loss of cod from PtMeₙ(cod), in the gas"], "method": {"program": "PySCF 2.15.1, with density fitting. Our own code converges most of its orbitals, by direct minimisation, moves the atoms, and does some of its sums in a faster order.", "structures": "Relaxed in ωB97X-D3(BJ) and def2-TZVP (def2-SVP on C and H past 12 atoms), with core potentials beyond Kr, and with diffuse s and p functions for an anion. Differences of its forces gave the harmonic vibrations. Hirshfeld's charges and spins rest on spherical, spin-restricted Hartree–Fock atoms in their ground configurations, with fractional fillings.", "search": "A neutral's shapes, conformers and spins were searched with the learned potential OrbMol-v2, and then with DFT. Each ion was relaxed in its likely spins, first in def2-SVP, from the neutral's structure, from forms that the potential proposed and, with up to 8 atoms, from stretched and bent ones. It's the lowest form that any start reached, even if its bonds changed. Other isomers weren't searched for, and may lie lower.", "energies": "Differences of single points on those structures, with all electrons and scalar relativity (X2C), in x2c-TZVPPall with diffuse s, p and d functions (on H, x2c-TZVPall with a diffuse s). Each electronic state is the lowest found in ωB97X-D3(BJ), and the other methods start from it. Open shells are unrestricted, and so is a singlet where that was found to lower it. The main method is ωB97M-V, whose VV10 term is added after convergence, and B2GP-PLYP is a double hybrid. Each species has the spin that is lowest in ωB97M-V, unless all three other functionals put another lower. PBE0, and r²SCAN more so, tend to spread a hole or an extra electron too widely, which makes such ions too stable. An anion counts only if it holds its electron, in ωB97M-V and at its own structure, since the energy of one that doesn't depends on the basis.", "shared_terms": "Every method's value includes the same spin–orbit shift, from two-component X2C with Boettger's screening, in a split-valence basis, with 30% exact and 70% non-collinear Slater exchange, whose spin part is scaled where a transition metal's spin would otherwise change. In tests that scaling itself lowered a state by up to 0.14 eV (2% of an ionisation energy), and which states had it isn't recorded. The shift can also miss much of a degenerate level's lowering, which matters most in small radicals of heavy metals. Adiabatic values and thresholds are for 0 K, with the same unscaled zero-point energies. Vertical ones have none. An affinity is positive where the anion lies below the neutral.", "neutrals_whose_search_was_refined_in_PBE0-D3(BJ)_in_dft": ["Pt(cod)", "cod"]}, "checks_against_measurements": ["On 24 measured vertical ionisation energies of transition metals' compounds (d⁰ and d¹⁰ halides and oxides, metallocenes and two carbonyls), ωB97M-V is off by a mean of 0.22 eV (2.3%), which passes the limit of 5% that was set beforehand, as do its trends. It had no case like this one, so this counts as unchecked.", "On 23 measured adiabatic ionisation energies of transition metals' compounds (small oxides, carbonyls, Cp compounds and three monofluorides), ωB97M-V is off by a mean of 0.22 eV (2.9%), which passes the limit of 5% that was set beforehand, as do its trends. It had no case like this one, so this counts as unchecked.", "On 36 measured adiabatic electron affinities of transition metals' compounds (mostly oxides and carbonyls, with only two halides), ωB97M-V is off by a mean of 0.20 eV (9.8%), which passes the limit of 12% that was set beforehand, as do its trends. It had no case like this one, so this counts as unchecked.", "On 14 measured vertical detachment energies (two thirds of them of metal halides' closed-shell anions), ωB97M-V is off by a mean of 0.13 eV (2.7%), but that is too few to judge. It gave no value for 1 more. Its mean signed error is -2.0%, and its largest is 0.22 eV. Its differences between related molecules are 17% off, and 5 of the 5 that are clearly not zero have the right sign. The other methods' mean errors are PBE0-D3(BJ) 11.1% on 14, r²SCAN-D4 15.0% on 14, B2GP-PLYP-D3(BJ) 5.4% on 14, CCSD(T) 1.2% on 14.", "On 16 measured thresholds of dissociative ionisation (of halomethanes, three hydrides and three carbonyls), ωB97M-V is off by a mean of 0.25 eV (2.1%), which passes the limit of 3% that was set beforehand, as do its trends. It had no case like this one, so this counts as unchecked.", "Vertical affinities and the other thresholds have no check of their own."], "check_of_the_search": "120 of these molecules, of up to 25 atoms, were drawn at random and calculated again from other starts, with twice the search. Of 63 main-group ones, 59 kept their ionisation energies and adiabatic affinity within 0.05 eV (about 0.5% of an ionisation energy), and in 1 a value changed by over 0.2 eV or only one search found the ion. Of 57 with a transition metal, 54 kept their ionisation energies and adiabatic affinity within 0.05 eV (about 0.5% of an ionisation energy), and in none a value changed by over 0.2 eV or only one search found the ion.", "check_in_a_second_code": "Psi4 1.11 repeated ωB97M-V's single points for 56 small molecules drawn at random, from its own first guess and with no search for the electronic state. Of 99 adiabatic ionisation energies and affinities, 88 agree within 0.02 eV (about 0.2% of an ionisation energy, or 1% of an affinity), and 9 differ by over 0.1 eV. In 8 of those Psi4's total energies are the higher, as they would be if it stopped in a higher state. The median difference is 0.3 meV. ", "doubts": ["Some of these results are doubtful; see the notes after them."], "ionisation": {"vertical_ionisation_energy": {"eV": {"ωB97M-V": 7.45, "PBE0-D3(BJ)": 7.5, "r²SCAN-D4": 7.47, "B2GP-PLYP-D3(BJ)": 7.75}, "agreement": "They agree on its sign, and span 0.30 eV (4% of ωB97M-V's).", "of_which_eV": {"spin–orbit": -0.24}}, "adiabatic_ionisation_energy": {"the_ion_is": "rearranged", "eV": {"ωB97M-V": 5.85, "PBE0-D3(BJ)": 5.84, "r²SCAN-D4": 5.85, "B2GP-PLYP-D3(BJ)": 6.02}, "agreement": "They agree on its sign, and span 0.18 eV (3% of ωB97M-V's).", "of_which_eV": {"zero-point": 0.02, "spin–orbit": -0.1}}, "the_ion's_relaxation_from_the_neutral's_structure_in_ωB97M-V_eV": -1.75, "the_orbital_that_is_emptied_in_ωB97M-V": {"percent_on": {"Pt 5d": 61, "Pt 6s": 26, "C 2p": 11}, "rms_radius_Å": 1.5, "without_that_electron_it_is_a": "doublet"}, "notes": ["Pt(cod)⁺ has 2 new Pt–C contacts at a bonding distance (2.17, 2.18 Å).", "A spectrum is unlikely to show the adiabatic value, since that form is so unlike the neutral, and a barrier may lie between them.", "In the search's def2-SVP, the lowest form with the neutral's bonds is a doublet 1.5 eV higher, which may not be a minimum."]}, "attachment": {"vertical_electron_affinity": {"eV": {"ωB97M-V": 0.54, "PBE0-D3(BJ)": 0.62, "r²SCAN-D4": 0.73, "B2GP-PLYP-D3(BJ)": 0.6}, "agreement": "They agree on its sign, and span 0.19 eV (35% of ωB97M-V's).", "of_which_eV": {"spin–orbit": 0.05}}, "adiabatic_electron_affinity": {"eV": {"ωB97M-V": 0.6, "PBE0-D3(BJ)": 0.67, "r²SCAN-D4": 0.79, "B2GP-PLYP-D3(BJ)": 0.65}, "agreement": "They agree on its sign, and span 0.19 eV (32% of ωB97M-V's).", "of_which_eV": {"zero-point": 0.05, "spin–orbit": 0.04}}, "anion's_vertical_detachment_energy": {"eV": {"ωB97M-V": 0.58, "PBE0-D3(BJ)": 0.67, "r²SCAN-D4": 0.79, "B2GP-PLYP-D3(BJ)": 0.66}, "agreement": "They agree on its sign, and span 0.21 eV (36% of ωB97M-V's).", "of_which_eV": {"spin–orbit": 0.05}}, "the_ion's_relaxation_from_the_neutral's_structure_in_ωB97M-V_eV": -0.01, "the_extra_electron's_orbital_in_the_relaxed_anion_in_ωB97M-V": {"percent_on": {"Pt 6s": 57, "C 2p": 10, "Pt 5d": 10, "beyond the free atoms' filled and partly filled shells": 19}, "rms_radius_Å": 2.4, "without_that_electron_it_is_a": "singlet"}}, "breaking": {"a_threshold_is": "The least energy that an electron has to bring, for two parts at rest in their lowest forms. An ion can appear later than that, since no barrier or rate of breaking is calculated, and attachment happens only at the molecule's resonances, which aren't calculated either. A negative threshold means that the step gives out energy. To break a bond into neutrals or an ion pair, an electron usually has to excite the molecule first, which can take several eV more than the energy given. Only the breaks that are listed were calculated, and another, such as one within a ligand or the loss of H2 or HX, may need less.", "breaks": [{"parts": [{"species": "Pt", "name": "platinum atom", "spins": {"Pt": "triplet", "Pt⁺": "doublet", "Pt⁻": "doublet"}, "in_ωB97M-V_eV": {"adiabatic ionisation energy": 8.66, "adiabatic electron affinity": 1.74}}, {"species": "cod", "name": "1,5-cyclooctadiene", "spins": {"cod": "singlet", "cod⁺": "doublet"}, "in_ωB97M-V_eV": {"adiabatic ionisation energy": 8.54}, "notes": ["No form of cod⁻ was found that holds its electron and lies less than 1 eV above cod, in ωB97X-D3(BJ) and without zero-point energy."]}], "thresholds": [{"bond dissociation energy at 0 K": "Pt(cod) → Pt + cod", "eV": {"ωB97M-V": 2.23, "PBE0-D3(BJ)": 2.52, "r²SCAN-D4": 2.81, "B2GP-PLYP-D3(BJ)": 2.74}, "agreement": "They agree on its sign, and span 0.58 eV (26% of ωB97M-V's).", "of_which_eV": {"zero-point": -0.03, "spin–orbit": -0.24}}, {"dissociative ionisation": "e⁻ + Pt(cod) → Pt⁺ + cod + 2 e⁻", "eV": {"ωB97M-V": 10.9, "PBE0-D3(BJ)": 11.51, "r²SCAN-D4": 11.99, "B2GP-PLYP-D3(BJ)": 11.66}, "agreement": "They agree on its sign, and span 1.09 eV (10% of ωB97M-V's).", "of_which_eV": {"zero-point": -0.03, "spin–orbit": -0.35}, "dissociation_energy_of_Pt(cod)⁺_into_these_in_ωB97M-V_eV": 5.04}, {"dissociative ionisation": "e⁻ + Pt(cod) → Pt + cod⁺ + 2 e⁻", "eV": {"ωB97M-V": 10.77, "PBE0-D3(BJ)": 10.86, "r²SCAN-D4": 11.05, "B2GP-PLYP-D3(BJ)": 11.26}, "agreement": "They agree on its sign, and span 0.49 eV (5% of ωB97M-V's).", "of_which_eV": {"zero-point": -0.1, "spin–orbit": -0.24}, "dissociation_energy_of_Pt(cod)⁺_into_these_in_ωB97M-V_eV": 4.92}, {"dissociative attachment": "e⁻ + Pt(cod) → Pt⁻ + cod", "eV": {"ωB97M-V": 0.49, "PBE0-D3(BJ)": 0.62, "r²SCAN-D4": 0.73, "B2GP-PLYP-D3(BJ)": 0.77}, "agreement": "They agree on its sign, and span 0.28 eV (57% of ωB97M-V's).", "of_which_eV": {"zero-point": -0.03, "spin–orbit": -0.28}, "dissociation_energy_of_Pt(cod)⁻_into_these_in_ωB97M-V_eV": 1.09}, {"ion pair": "e⁻ + Pt(cod) → Pt⁻ + cod⁺ + e⁻", "eV": {"ωB97M-V": 9.03, "PBE0-D3(BJ)": 8.96, "r²SCAN-D4": 8.97, "B2GP-PLYP-D3(BJ)": 9.29}, "agreement": "They agree on its sign, and span 0.33 eV (4% of ωB97M-V's).", "of_which_eV": {"zero-point": -0.1, "spin–orbit": -0.28}}]}], "notes": ["In ωB97M-V the lowest dissociative ionisation here is e⁻ + Pt(cod) → Pt + cod⁺ + 2 e⁻, at 10.77 eV. It's the lowest in the other methods too."]}, "structures": [{"species": "Pt(cod)", "spin": "singlet", "in_ωB97X-D3(BJ)": {"parts": [{"part": "Pt", "count": 1, "Hirshfeld_charge_e": 0.06}, {"part": "cod", "count": 1, "distances_Å": {"Pt–C": [2.035, 2.035, 4.409, 4.409]}, "Hirshfeld_charge_e": -0.06}], "zero_point_energy_eV": 4.998, "atoms_Å": "Pt 0.000 0.000 0.000; C -2.043 -1.032 2.040; C -2.650 -2.044 1.056; C -2.326 -3.472 1.406; C -1.210 -4.110 1.043; C -0.102 -3.501 0.227; C 0.913 -2.721 1.077; C 0.608 -1.283 1.458; C -0.601 -0.591 1.852; H -2.148 -1.418 3.071; H -2.641 -0.106 2.007; H -3.744 -1.915 1.062; H -2.305 -1.795 0.040; H -3.046 -3.999 2.045; H -1.055 -5.137 1.397; H -0.502 -2.825 -0.547; H 0.437 -4.305 -0.300; H 1.117 -3.283 2.008; H 1.874 -2.686 0.536; H 1.502 -0.832 1.915; H -0.388 0.248 2.531"}}, {"species": "Pt(cod)⁺", "spin": "doublet", "⟨S²⟩_in_ωB97M-V": 0.75, "starts_relaxed": {"by the learned potential": 18, "by DFT": 2}, "in_ωB97X-D3(BJ)": {"parts": [{"part": "Pt", "count": 1, "Hirshfeld_charge_e": 0.49, "Hirshfeld_spin": 0.71}, {"part": "cod", "count": 1, "distances_Å": {"Pt–C": [2.165, 2.166, 2.181, 2.182]}, "Hirshfeld_charge_e": 0.51, "Hirshfeld_spin": 0.29}], "zero_point_energy_eV": 5.013, "atoms_Å": "Pt 0.000 0.000 0.000; C -1.610 -1.687 -1.814; C -1.473 -2.588 -0.564; C -0.875 -1.890 0.648; C 0.498 -1.880 0.951; C 1.594 -2.486 0.100; C 1.452 -2.249 -1.422; C 0.864 -0.896 -1.792; C -0.508 -0.666 -1.998; H -2.562 -1.135 -1.766; H -1.672 -2.315 -2.720; H -0.872 -3.480 -0.789; H -2.472 -2.957 -0.293; H -1.564 -1.641 1.466; H 0.776 -1.650 1.989; H 1.648 -3.569 0.304; H 2.549 -2.066 0.450; H 0.843 -3.037 -1.886; H 2.449 -2.329 -1.878; H 1.557 -0.150 -2.202; H -0.781 0.229 -2.573"}}, {"species": "Pt(cod)⁻", "spin": "doublet", "⟨S²⟩_in_ωB97M-V": 0.76, "starts_relaxed": {"by the learned potential": 14, "by DFT": 3}, "in_ωB97X-D3(BJ)": {"parts": [{"part": "Pt", "count": 1, "Hirshfeld_charge_e": -0.5, "Hirshfeld_spin": 0.89}, {"part": "cod", "count": 1, "distances_Å": {"Pt–C": [2.06, 2.06, 4.397, 4.397]}, "Hirshfeld_charge_e": -0.5, "Hirshfeld_spin": 0.11}], "zero_point_energy_eV": 4.947, "atoms_Å": "Pt 0.000 0.000 0.000; C -2.035 -0.949 2.117; C -2.639 -1.979 1.147; C -2.329 -3.401 1.530; C -1.211 -4.055 1.194; C -0.088 -3.471 0.380; C 0.921 -2.677 1.228; C 0.614 -1.219 1.543; C -0.591 -0.515 1.905; H -2.171 -1.310 3.158; H -2.633 -0.023 2.038; H -3.735 -1.847 1.129; H -2.265 -1.742 0.138; H -3.054 -3.910 2.181; H -1.065 -5.071 1.586; H -0.467 -2.793 -0.403; H 0.446 -4.292 -0.128; H 1.118 -3.232 2.169; H 1.880 -2.662 0.680; H 1.511 -0.762 1.996; H -0.383 0.345 2.565"}}], "notes_on_the_results": {"doubts": ["ωB97M-V lies 0.61 eV outside the other functionals' range for e⁻ + Pt(cod) → Pt⁺ + cod + 2 e⁻, so the main value is unsure. In smaller compounds of transition metals where it did so, CCSD(T) usually lay towards the others.", "The spin–orbit shift, which is only rough for a transition metal's ions, is 0.35 eV for e⁻ + Pt(cod) → Pt⁺ + cod + 2 e⁻.", "The singlet of Pt lies too close to its triplet to be sure of its spin."]}, "run_times": ["ωB97X-D3(BJ) relaxations of a neutral species, with its vibrations, and its single points in four functionals and with spin–orbit coupling, and its ions at that structure, its Hartree–Fock orbitals and its dipole in small fields, in PySCF (21 atoms): 925 s on 16 vCPUs (AMD EPYC).", "search over the ions' shapes, conformers and spins, with the learned potential OrbMol-v2, 2 runs (20 to 21 atoms): 61 to 85 s each on 4 vCPUs (AMD EPYC).", "ωB97X-D3(BJ) relaxations of a cation, with its vibrations, and its single points in four functionals and with spin–orbit coupling, in PySCF (21 atoms): 718 s on 16 vCPUs (AMD EPYC).", "ωB97X-D3(BJ) relaxations of an anion, with its vibrations, and its single points in four functionals and with spin–orbit coupling, in PySCF (21 atoms): 1,069 s on 16 vCPUs (AMD EPYC).", "ωB97X-D3(BJ) relaxations of a neutral species, with its vibrations, and its single points in four functionals and with spin–orbit coupling, and its ions at that structure, its Hartree–Fock orbitals and its dipole in small fields, in PySCF (1 atoms): 204 s on 4 vCPUs (AMD EPYC).", "ωB97X-D3(BJ) relaxations of a cation, with its vibrations, and its single points in four functionals and with spin–orbit coupling, in PySCF (1 atoms): 109 s on 4 vCPUs (AMD EPYC).", "ωB97X-D3(BJ) relaxations of an anion, with its vibrations, and its single points in four functionals and with spin–orbit coupling, in PySCF (1 atoms): 114 s on 4 vCPUs (AMD EPYC).", "ωB97X-D3(BJ) relaxations of a neutral species, with its vibrations, and its single points in four functionals and with spin–orbit coupling, and its ions at that structure, its Hartree–Fock orbitals and its dipole in small fields, in PySCF (20 atoms): 596 s on 8 vCPUs (AMD EPYC).", "ωB97X-D3(BJ) relaxations of a cation, with its vibrations, and its single points in four functionals and with spin–orbit coupling, in PySCF (20 atoms): 1,053 s on 8 vCPUs (AMD EPYC).", "ωB97X-D3(BJ) relaxations of an anion, in PySCF (20 atoms): 167 s on 8 vCPUs (AMD EPYC)."]}